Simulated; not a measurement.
{"formula": "PdAg2Au", "space_group": "P4/mmm", "property": "electric field gradients and quadrupole couplings", "method": {"name": "r²SCAN", "program": "our DFT code", "known_error": "These runs use's own PAW data, which differ from the ground state's."}, "notes": ["The gradients are for atoms at rest. Vzz is the tensor's principal value of largest size. A coupling is the size of eQVzz/h, for the isotope's tabulated quadrupole moment Q (Stone, IAEA, INDC(NDS)-0833, 2021).", "Spin–orbit coupling is left out, which can move the gradients at and beside Au. In our tests it moved some heavy elements' by next to nothing, and Bi's in Bi₂Se₃ by over half."], "caution": "Some of these results are doubtful; see the notes after them.", "structure": {"cell": {"a": 4.048, "c": 4.067}, "sites": [["Pd", "1a", 0, 0, 0], ["Ag", "2e", 0, 0.5, 0.5], ["Au", "1c", 0.5, 0.5, 0]], "relaxed_in": "r²SCAN", "starting_structure": "a calculated one from the Alexandria database"}, "values": {"sites": {"Pd": {"Vzz_1e21_V_per_m2": 1.77, "asymmetry": 0.0, "isotope": "105Pd", "quadrupole_coupling_size_MHz": 28.3, "highest_NQR_line_MHz": 8.49}, "Ag": {"Vzz_1e21_V_per_m2": -2.75, "asymmetry": 0.4}, "Au": {"Vzz_1e21_V_per_m2": 8.84, "asymmetry": 0.0, "Vzz_axis": "along c", "isotope": "197Au", "quadrupole_coupling_size_MHz": 117, "highest_NQR_line_MHz": 58.5}}}, "ground_state": {"method": "r²SCAN", "program": "our DFT code", "energy_above_hull_meV_per_atom": 0, "magnetic_order": "none"}, "notes_on_the_results": {"notes": ["By Löwdin's projections in our DFT code, Au's d orbitals hold 9.78 electrons, and dxy + dx²−y² − (dxz + dyz)/2 − dz² is 0.00, with z along the axis of Vzz. These counts move charge from anions to cations, so they compare only between sites with like neighbours, and to about 0.03 electron. A positive imbalance makes Vzz more positive, but uneven p orbitals, which aren't counted, often outweigh it.", "The gradient at Pd is what is left of large parts that cancel. In our repeats of gradients over 0.3 × 10²¹ V/m² that passed our other checks, our DFT code's and VASP's sizes differed by over a quarter at 3 of 36 sites of Pd.", "The gradient at Au is less sure than the known error says. Those of linear gold(I) were 11 to 38% too small, and those of square-planar gold(III) up to 1.9 mm/s off, most of all where the measured one is near zero.", "At Pd and Ag, a coarser mesh of k-points may change the gradient by up to a quarter, or by 0.04 × 10²¹ V/m² where it is small."]}, "run_times": {"this_property": ["Our DFT code, r²SCAN single point with electric field gradients (4 atoms, 14,896 k-points): 45 s on 4 vCPUs (Intel Xeon).", "Our DFT code, r²SCAN single point with electric field gradients on a coarser k-mesh as a check (4 atoms, 5,488 k-points): 35 s on 4 vCPUs (Intel Xeon).", "Our DFT code, r²SCAN single point (4 atoms, 3,136 k-points): 18 s on 4 vCPUs (AMD EPYC).", "Together these used 6.5 vCPU-minutes."]}}